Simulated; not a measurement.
{"formula": "Fe3Ni13", "space_group": "P-6m2", "property": "electric field gradients and quadrupole couplings", "method": {"name": "r²SCAN", "program": "our DFT code", "known_error": "In our tests on 74 crystals, none a known magnet or with a U, 83 quadrupole couplings lay typically 10% from the measured ones, but small ones can be far off, and in four salts with nearly degenerate d orbitals Fe's Mössbauer splittings were mostly 1.6 to 3 times too large."}, "notes": ["The gradients are for atoms at rest. Vzz is the tensor's principal value of largest size. A coupling is the size of eQVzz/h, for the isotope's tabulated quadrupole moment Q (Stone, IAEA, INDC(NDS)-0833, 2021). A site's number counts its element's sites in the structure's order.", "The gradient at Ni1, Ni2, Ni3 and Ni4 is less sure than the known error says. In our repeats of gradients over 0.3 × 10²¹ V/m² that passed our other checks, our DFT code's and VASP's sizes differed by over a quarter at 17 of 48 sites of Ni and 12 of 44 of Ir, against 4% of all others.", "The gradients are those of the magnetic state, whose order, uneven filling of the orbitals or slight distortion can give a site a gradient or an asymmetry that the structure's symmetry forbids. Where it makes a site's atoms differ, the largest is given. An NQR line leaves out the hyperfine field of that order, which would split it.", "The remaining notes are on the crystal's structure and ground state.", "r²SCAN puts the magnetic metals Cr, Fe and Co too low in energy beside many of their compounds, so one that has been made can seem unstable, most of all where that element is among its competing phases.", "r²SCAN can give a metal moments that are too large, or that the real one lacks, and can choose the wrong order."], "caution": "Some of these results are doubtful; see the notes after them.", "values": {"sites": {"Fe1": {"Vzz_1e21_V_per_m2": -1.51, "asymmetry": 0.0}, "Fe2": {"Vzz_1e21_V_per_m2": -0.18, "asymmetry": 0.0}, "Ni1": {"Vzz_1e21_V_per_m2": -0.58, "asymmetry": 0.0, "Vzz_axis": "along c", "isotope": "61Ni", "quadrupole_coupling_size_MHz": 2.25, "highest_NQR_line_MHz": 1.13}, "Ni2": {"Vzz_1e21_V_per_m2": 1.43, "asymmetry": 0.29, "Vzz_axis": "at right angles to c", "isotope": "61Ni", "quadrupole_coupling_size_MHz": 5.61, "highest_NQR_line_MHz": 2.84}, "Ni3": {"Vzz_1e21_V_per_m2": 1.48, "asymmetry": 0.39, "Vzz_axis": "at right angles to c", "isotope": "61Ni", "quadrupole_coupling_size_MHz": 5.8, "highest_NQR_line_MHz": 2.97}, "Ni4": {"Vzz_1e21_V_per_m2": -1.96, "asymmetry": 0.44, "Vzz_axis": "along its bonds to Fe and Ni", "isotope": "61Ni", "quadrupole_coupling_size_MHz": 7.68, "highest_NQR_line_MHz": 3.96}}}, "structure": {"cell": {"a": 4.958, "c": 8.091}, "sites": [["Fe", "1a", 0, 0, 0], ["Fe", "2h", "1/3", "2/3", 0.2494], ["Ni", "1f", "2/3", "1/3", 0.5], ["Ni", "3j", 0.5026, 0.4974, 0], ["Ni", "3k", 0.1638, 0.8362, 0.5], ["Ni", "6n", 0.8336, 0.1664, 0.2501]], "relaxed_in": "r²SCAN", "starting_structure": "a calculated one from the Alexandria database"}, "ground_state": {"method": "r²SCAN", "program": "our DFT code", "energy_above_hull_meV_per_atom": 20, "magnetic_order": "ferromagnetic"}, "notes_on_the_results": {"notes": ["By Löwdin's projections, Ni2's d orbitals hold 8.81 electrons, and dxy + dx²−y² − (dxz + dyz)/2 − dz² is +0.04, with z along the axis of Vzz; Ni3's d orbitals hold 8.81 electrons, and dxy + dx²−y² − (dxz + dyz)/2 − dz² is +0.04, with z along the axis of Vzz; Ni4's d orbitals hold 8.81 electrons, and dxy + dx²−y² − (dxz + dyz)/2 − dz² is −0.06, with z along the axis of Vzz. These counts move charge from anions to cations, so they compare only between sites with like neighbours, and to about 0.03 electron. A positive imbalance makes Vzz more positive, but uneven p orbitals, which aren't counted, often outweigh it.", "At Fe1 and Fe2, a coarser mesh of k-points may change the gradient by up to a quarter, or by 0.04 × 10²¹ V/m² where it is small."]}, "run_times": {"this_property": ["Our DFT code, r²SCAN single point with electric field gradients, 2 runs (16 atoms, spin-polarised): 67 s (600 k-points) and 2.0 min (1,352 k-points) on 16 vCPUs (AMD EPYC).", "Our DFT code, r²SCAN single point (16 atoms, 600 k-points, spin-polarised): 84 s on 16 vCPUs (AMD EPYC).", "Together these used 73 vCPU-minutes."]}}